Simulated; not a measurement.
{"title": "H₂O breaking the Si–Si dimer bond of (*Si)₂(*SiH)Si(NH₂), with a second H₂O as the proton's relay, on Si(100)-(2×1), with one NH₂ and one H on each dimer, and every NH₂ on the same side of the row", "sort": "cleavage of a dimer bond", "process": "chemical etching, by neutral molecules or atoms in a vacuum, with no ions, light or solvent", "equation": "(*Si)₂(*SiH)Si(NH₂) + H₂O(g) + H₂O(g) → (*Si)₂Si(NH₂)(OH) + *SiH₂ + H₂O(g)", "notation": "A star marks an atom that is bound to the rest of the solid, a dot a dangling bond, and (g) one molecule or atom in the gas.", "surface": "Si(100)-(2×1), with one NH₂ and one H on each dimer, and every NH₂ on the same side of the row.", "molecules": ["H₂O, water"], "series": [{"series": "A molecule breaks one of a surface atom's bonds (the proton's relay: H₂O; the surface: Si(100)-(2×1), with one NH₂ and one H on each dimer, and every NH₂ on the same side of the row; the site: 1; the bond: to *SiH (a dimer bond); the atom's end groups: (NH₂); the atom's bonds to the solid: 3)", "what_changes": "the etchant", "here": "H₂O"}, {"series": "A molecule breaks one of a surface atom's bonds (the etchant: H₂O; the surface: Si(100)-(2×1), with one NH₂ and one H on each dimer, and every NH₂ on the same side of the row; the site: 1; the bond: to *SiH (a dimer bond); the atom's end groups: (NH₂); the atom's bonds to the solid: 3)", "what_changes": "the proton's relay", "here": "H₂O"}, {"series": "A molecule breaks one of a surface atom's bonds (the etchant: H₂O; the proton's relay: H₂O; the surface: Si(100)-(2×1), with one NH₂ and one H on each dimer, and every NH₂ on the same side of the row; the site: 1; the atom's end groups: (NH₂); the atom's bonds to the solid: 3; the kind of bond: one to the solid)", "what_changes": "the bond", "here": "to *SiH (a dimer bond)"}, {"series": "A molecule breaks one of a surface atom's bonds (the etchant: H₂O; the proton's relay: H₂O; the atom's end groups: (NH₂); the atom's bonds to the solid: 3; the kind of bond: one to the solid)", "what_changes": "the surface and its site, and where an atom has unlike bonds the one that breaks", "here": "Si(100)-(2×1), with one NH₂ and one H on each dimer, and every NH₂ on the same side of the row; site 1; (*Si)₂(*SiH)Si(NH₂); bond to *SiH (a dimer bond)"}], "method": {"slab": "The slab was cut from the bulk crystal, with 7 atomic layers and an H-capped back. The lowest 2 layers and their H are held. The top's arrangement is the lowest in DFT of several that annealing with the learned potential PET-MAD-S proposed. For this record DFT relaxed all but the 32 held atoms of the slab's 88 (Si₅₆N₄H₂₈), in a periodic cell of 10.87 by 10.87 Å at 90° (1.18 nm²) that is 27.5 Å high. The cell's sides and the held atoms' places were set beforehand, with our DFT code, another plane-wave PAW code.", "dft": "Plane-wave PAW DFT in VASP 6.6.1, with a cutoff of 500 eV, a 2×2 mesh of k-points shifted from Γ by 0.5 and 0.5 of a step, Gaussian smearing of 0.01 eV and a dipole correction. Each gas is one molecule in a box, at the same cutoff. The PAW datasets are VASP's H_GW, N_GW_new, O_GW_new and Si, whose projectors are applied in real space on slabs. Structures were converged on r²SCAN+rVV10's own forces, to 0.03 eV/Å unless a doubt says otherwise, by our optimiser, in which a learned potential only chooses the next point. Each energy is then a single point from a fresh start, with its total moment held at a whole number. Where a closed shell on a slab had orbitals that polarise easily, or a narrow gap, a start with opposed moments was tried too, and a triplet if that won, if the gap was narrow or, in r²SCAN+rVV10, if one atom had filled and empty levels close together. A molecule with a small gap was tried at other total moments. Other methods began from r²SCAN+rVV10's moments, and on a slab kept an open shell's total. The lowest state is given, and that search can miss a lower one. The values in HSE06-D3(BJ), rev-vdW-DF2 and RPBE are such single points on r²SCAN+rVV10's structures, and not those methods' own minima or saddles. RPBE has no dispersion term, so can put a state that dispersion binds, as it does a large adsorbed molecule, far too high. Short launches in RPBE start each run, seed its spins, and print the charges of r²SCAN+rVV10's orbitals, which they then hold still. Their energies and forces, of which VASP can warn, aren't used. HSE06's exact exchange is on VASP's coarser grid (PRECFOCK = Fast), which by an estimate puts about 1% of such cases off by 0.02 to 0.05 eV, or over 10% of a small value.", "search": "Paths were searched with the potential PET-MAD (PET-MAD-S 1.6, learned from r²SCAN without spin), with D3(BJ) added. From 1 choice of reacting atoms it relaxed 336 poses with the bonds half made, tried to climb from 58 of them to saddles, and drove the bonds from 78 other starts, and found 3 paths, repeats included. 2 of the lowest paths were then tried in DFT. Each saddle has a negative curvature in DFT, and was followed down on both sides. A lower path, or another reaction altogether, may exist. Any barrier between the gas and the path's start wasn't searched for in DFT. Beside those counts, a second search from 40 new starts, with another learned potential, offered DFT no further path. The lowest product was also sought by a second search, from new starts. Adsorbed forms were then sought again, by 236 relaxations on PET-MAD, this time also keeping those in which a proton passes to a base. DFT relaxed none of the new forms. ", "zero_point_terms": "They are harmonic, from the vibrations of 19 atoms at and around the reacting bonds, with all the others held. DFT's are from central differences of 0.03 Å, which soften the turning of an X–H, so that a free H₂'s or HF's reads up to about 200i cm⁻¹. "}, "known_errors": ["Where 17 saddles from the same search were set against experiments, mostly for small molecules on silicon and metals, r²SCAN+rVV10's energy from the gas was off by 0.38 eV on average (70% of their mean size), and too low in 16. Against seven measured activation energies of eliminations from silanes, halodisilanes and germanes in the gas, r²SCAN+rVV10 with zero-point terms was off by 0.18 eV on average (8%), and missed our mark on the changes between like reactions (0.28 eV off, or about 100% of their mean size). On those molecules ωB97M-V (7%) and CCSD(T) (5%) met our marks. The highest step of one atom's removal didn't predict the measured activation energies of eight whole etches of Si and SiO₂, and missed our mark. Three of those, all by halogens or their atoms, had a stage for which no path to a stable product was found, and the other five were off by 0.8 eV on average (about 80%). These checks, and any counts of repeated searches, are from calculations in our DFT code, another code. The quickest 26 of 28 steps that were searched afresh in both codes had the same sort of outcome, though in one a search found only a part of the path. Their r²SCAN+rVV10 barriers and other energies differed by a mean 0.018 eV (under 2%), and by at most 0.05 eV but for two reaction energies (0.13 and 0.28 eV), whose searches probably found different products. The other 2 weren't compared.", "In a random 44 steps with a whole barrier, a harder search from another seed moved that by a mean 0.04 eV (3%), and lowered no highest saddle by over 0.05 eV, but in two it found only a barrier 0.3 or 0.5 eV (5 or 48%) higher. Of eight with a partial or stray path, it lowered one by 1.05 eV (75% of those barriers' mean). Of 11 with no barrier, it gave a saddle in one. ", "Energies are electronic ones, extrapolated to no smearing, with no zero-point, thermal or entropy terms and no spin–orbit coupling. They hold for this slab and coverage, and the slab's size wasn't varied for this case.", "A lower adsorbed form may still lie nearby. "], "reacting_bonds": {"mechanism_searched": "The reacting Si atom gains OH, and the Si atom from which it parts gains H. The proton goes by way of a second H₂O, which takes it and gives up one of its own.", "site_and_mechanism": "by a relay", "bonds_to_form": ["Si49–O89", "O92–H90", "Si52–H93"], "bonds_to_break": ["O89–H90", "O92–H93", "Si49–Si52"]}, "outcome": "Three saddles were found on the path. On the way other bonds change, and later change back (in intermediate 1, N86–H91 formed, and O89–H91 parted). A proton is held on the way by the surface's own N, so the surface helps this path as a base or a relay would. ", "values": [{"quantity": "barrier", "definition": "The energy of saddle 3 less that of the adsorbed complex. It's the path's largest rise from a minimum to a later saddle. The path itself starts 0.10 eV above the latter, and no barrier between those two was calculated.", "eV": {"r²SCAN+rVV10": 1.16, "HSE06-D3(BJ)": 1.35, "rev-vdW-DF2": 1.09, "RPBE": 1.43}, "agreement": "The slab's 3 methods with dispersion span 0.26 eV, or 22% of r²SCAN+rVV10's value.", "zero_point_term_to_add_eV": {"r²SCAN+rVV10": -0.15}}, {"quantity": "saddle's energy from the gas", "definition": "The energy of saddle 3 less that of the reactants apart. It's negative where the saddle lies below the gas's level.", "eV": {"r²SCAN+rVV10": 0.0, "HSE06-D3(BJ)": 0.26, "rev-vdW-DF2": -0.01, "RPBE": 1.07}, "agreement": "The slab's 3 methods with dispersion lie on both sides of zero, and span 0.27 eV.", "zero_point_term_to_add_eV": {"r²SCAN+rVV10": 0.03}}, {"quantity": "reverse barrier", "definition": "The energy of saddle 3 less that of the path's end. It's the largest such rise on the way back from the path's end.", "eV": {"r²SCAN+rVV10": 1.55, "HSE06-D3(BJ)": 1.63, "rev-vdW-DF2": 1.35, "RPBE": 1.43}, "agreement": "The slab's 3 methods with dispersion span 0.28 eV, or 18% of r²SCAN+rVV10's value.", "zero_point_term_to_add_eV": {"r²SCAN+rVV10": -0.08}}, {"quantity": "adsorption energy", "definition": "The energy of the adsorbed complex less that of the reactants apart. It's negative where the gas binds, before it reacts. Only places near the reacting sites were searched.", "eV": {"r²SCAN+rVV10": -1.16, "HSE06-D3(BJ)": -1.09, "rev-vdW-DF2": -1.1, "RPBE": -0.36}, "agreement": "The slab's 3 methods with dispersion agree on the sign, and span 0.07 eV, or 6% of r²SCAN+rVV10's value. RPBE, without dispersion, has the same sign as r²SCAN+rVV10.", "zero_point_term_to_add_eV": {"r²SCAN+rVV10": 0.18}}, {"quantity": "reaction energy", "definition": "The energy of the products apart less that of the reactants apart. It's negative where the step releases energy. The surface after was relaxed from this path's end, and may not be in its lowest form.", "eV": {"r²SCAN+rVV10": -1.05, "HSE06-D3(BJ)": -0.9, "rev-vdW-DF2": -0.9, "RPBE": -0.25}, "agreement": "The slab's 3 methods with dispersion agree on the sign, and span 0.15 eV, or 14% of r²SCAN+rVV10's value. RPBE, without dispersion, has the same sign as r²SCAN+rVV10.", "zero_point_term_to_add_eV": {"r²SCAN+rVV10": 0.02}}, {"quantity": "reaction energy before anything leaves", "definition": "The energy of the path's end less that of the reactants apart.", "eV": {"r²SCAN+rVV10": -1.54, "HSE06-D3(BJ)": -1.37, "rev-vdW-DF2": -1.36, "RPBE": -0.36}, "agreement": "The slab's 3 methods with dispersion agree on the sign, and span 0.18 eV, or 12% of r²SCAN+rVV10's value. RPBE, without dispersion, has the same sign as r²SCAN+rVV10.", "zero_point_term_to_add_eV": {"r²SCAN+rVV10": 0.11}}, {"quantity": "desorption energy of what leaves", "definition": "The energy of the products apart less that of the path's end. It includes the surface's relaxation afterwards, and no barrier to it was searched for.", "eV": {"r²SCAN+rVV10": 0.49, "HSE06-D3(BJ)": 0.47, "rev-vdW-DF2": 0.46, "RPBE": 0.11}, "agreement": "The slab's 3 methods with dispersion agree on the sign, and span 0.03 eV, or 6% of r²SCAN+rVV10's value. RPBE, without dispersion, has the same sign as r²SCAN+rVV10.", "zero_point_term_to_add_eV": {"r²SCAN+rVV10": -0.09}}], "rate_constants": {"about": "log₁₀ of rates in s⁻¹ over one saddle at one site, by harmonic transition-state theory. Each takes its method's energies, and r²SCAN+rVV10's quantum vibrations of the atoms that the zero-point terms cover, with those under 50 cm⁻¹ raised to that. The spread is that of the methods with dispersion. It isn't the whole error, since tunnelling, other paths, anharmonic motion and the other atoms' entropy are left out. None is given where a barrier is too low for the theory, or from a molecule that the method binds by under 3kT. They haven't been checked against measurements, and aren't rates of growth or etching.", "tables": [{"of": "From the adsorbed complex over saddle 3. The molecule can desorb instead, so this doesn't rank gases by how readily they react.", "rates": [{"celsius": 25, "log10_per_second": {"r²SCAN+rVV10": -5.7, "HSE06-D3(BJ)": -8.8, "rev-vdW-DF2": -4.4, "RPBE": -10.2}, "spread_in_decades": 4.4}, {"celsius": 250, "log10_per_second": {"r²SCAN+rVV10": 1.3, "HSE06-D3(BJ)": -0.5, "rev-vdW-DF2": 2.0, "RPBE": -1.2}, "spread_in_decades": 2.5}, {"celsius": 600, "log10_per_second": {"r²SCAN+rVV10": 5.0, "HSE06-D3(BJ)": 3.9, "rev-vdW-DF2": 5.4, "RPBE": null}, "spread_in_decades": 1.5}]}, {"of": "Backwards from the path's end over saddle 3. The molecule can desorb instead, so this doesn't rank gases by how readily they react.", "rates": [{"celsius": 25, "log10_per_second": {"r²SCAN+rVV10": -12.9, "HSE06-D3(BJ)": -14.3, "rev-vdW-DF2": -9.6, "RPBE": null}, "spread_in_decades": 4.7}, {"celsius": 250, "log10_per_second": {"r²SCAN+rVV10": -2.5, "HSE06-D3(BJ)": -3.3, "rev-vdW-DF2": -0.6, "RPBE": null}, "spread_in_decades": 2.7}, {"celsius": 600, "log10_per_second": {"r²SCAN+rVV10": 2.9, "HSE06-D3(BJ)": 2.4, "rev-vdW-DF2": 4.1, "RPBE": null}, "spread_in_decades": 1.7}]}]}, "notes": ["Where two minima follow each other on the path, the saddle between them wasn't located. They can differ in conformation or in bonding.", "No saddle was located between intermediate 1 and intermediate 2. But a chain of 15 DFT points joins them, in steps of at most 0.45 Å for an atom and 0.15 Å for a bond, and in r²SCAN+rVV10 its top lies at -0.40 eV, against +0.00 eV for saddle 3.", "No saddle was located between intermediate 3 and intermediate 4. But a chain of 11 DFT points joins them, in steps of at most 0.45 Å for an atom and 0.15 Å for a bond, and in r²SCAN+rVV10 its top lies at -0.30 eV, against +0.00 eV for saddle 3.", "A separate search over sites and conformers found no product of this equation alone that lies more than 0.05 eV below this path's."], "states": {"about": "All of these are r²SCAN+rVV10's, unless a key names another method. An atom's number is its place in the cell, and a bonded neighbour is any atom within about 1.3 times the sum of the covalent radii, which at a saddle can be a mere contact. Energies count from the surface before the step, with any arriving gas far away. An imaginary wavenumber is from DFT's curvature along a direction that the optimiser's model gave, so its size is roughly a lower limit. Stiff vibrations are the harmonic ones above 1300 cm⁻¹, of the atoms around the reacting bonds alone. A slab's gap and edges are those of the whole thin slab at its k-points, surface states and underside included, so they aren't the material's own. Those points omit Γ, so they can overstate even the slab's gap, and serve only to compare states. Where a molecule has no bound empty level, its LUMO is a state of its box. The dipole is the whole cell's, and is positive where its positive end is on top. Bader's charges are left out where their basins were doubtful, and on a slab with covalent bonds between like atoms, where their signs can mislead. Hirshfeld's are on another scale, and are usually several times smaller. ", "in_order": [{"state": "the surface before the step", "is": "a minimum", "lengths_Å": {"Si49–Si52": 2.42}, "stiff_vibrations_per_cm": [1566, 1568, 2124, 3480, 3481, 3566, 3567], "bonded_neighbours_Å": {"Si49": "N73 1.74, Si41 2.36, Si48 2.37, Si52 2.42", "Si52": "H80 1.50, Si43 2.35, Si44 2.36, Si49 2.42"}, "hirshfeld_charges_e": {"Si49": 0.15, "Si52": 0.06}, "gap_eV": {"r²SCAN+rVV10": 1.52, "HSE06-D3(BJ)": 1.96}, "band_edges_from_the_vacuum_eV": {"r²SCAN+rVV10": {"highest_filled": -4.54, "lowest_empty": -3.02}, "HSE06-D3(BJ)": {"highest_filled": -4.84, "lowest_empty": -2.87}}, "dipole_e_Å": 0.43}, {"state": "the first arriving gas", "is": "a molecule of H₂O", "lengths_Å": {"O89–H90": 0.96}, "stiff_vibrations_per_cm": [1629, 3778, 3882], "bonded_neighbours_Å": {"O89": "H90 0.96, H91 0.96", "H90": "O89 0.96"}, "hirshfeld_charges_e": {"O89": -0.31, "H90": 0.15}, "homo_lumo_gap_eV": {"r²SCAN+rVV10": 7.19, "HSE06-D3(BJ)": 7.95}}, {"state": "the second arriving gas", "is": "a molecule of H₂O", "lengths_Å": {"O92–H93": 0.96}, "stiff_vibrations_per_cm": [1629, 3778, 3882], "bonded_neighbours_Å": {"O92": "H93 0.96, H94 0.96", "H93": "O92 0.96"}, "hirshfeld_charges_e": {"O92": -0.31, "H93": 0.15}, "homo_lumo_gap_eV": {"r²SCAN+rVV10": 7.19, "HSE06-D3(BJ)": 7.95}}, {"state": "the adsorbed complex", "is": "a minimum off the path, the lowest that was found with the gas whole, which may lie at another site", "energy_eV": -1.16, "lengths_Å": {"O92–H90": 3.98, "O89–H90": 0.96, "O92–H93": 0.96, "H91–N73": 1.84, "H94–N83": 1.95}, "bonded_neighbours_Å": {"N73": "H75 1.02, H74 1.02, Si49 1.77", "N83": "H84 1.02, H85 1.02, Si55 1.76", "O89": "H90 0.96, H91 0.99", "H90": "O89 0.96", "H91": "O89 0.99", "O92": "H93 0.96, H94 0.98", "H93": "O92 0.96", "H94": "O92 0.98"}, "hirshfeld_charges_e": {"N73": -0.27, "N83": -0.27, "O89": -0.28, "H90": 0.15, "H91": 0.09, "O92": -0.28, "H93": 0.12, "H94": 0.1}, "gap_eV": {"r²SCAN+rVV10": 1.53, "HSE06-D3(BJ)": 1.98}, "dipole_e_Å": 0.52}, {"state": "the path's start", "is": "a minimum", "energy_eV": -1.06, "lengths_Å": {"Si49–O89": 3.66, "O92–H90": 4.32, "Si52–H93": 3.53, "O89–H90": 0.96, "O92–H93": 0.99, "Si49–Si52": 2.42}}, {"state": "saddle 1", "is": "a saddle", "energy_eV": -0.48, "lengths_Å": {"Si49–O89": 1.93, "O92–H90": 1.88, "Si52–H93": 3.67, "O89–H90": 0.98, "O92–H93": 0.98, "Si49–Si52": 2.45}, "angles_deg": {"H90–O89–Si49": 111, "Si52–Si49–O89": 84, "O89–H90–O92": 151, "H93–O92–H90": 81, "O92–H93–Si52": 92, "Si49–Si52–H93": 50}, "imaginary_wavenumber_per_cm": 685, "bonded_neighbours_Å": {"Si49": "N73 1.78, O89 1.93, Si48 2.39, Si52 2.45, Si41 2.52", "Si52": "H80 1.51, Si44 2.35, Si43 2.37, Si49 2.45", "O89": "H90 0.98, H91 1.22, Si49 1.93", "H90": "O89 0.98", "O92": "H94 0.96, H93 0.98", "H93": "O92 0.98"}, "hirshfeld_charges_e": {"Si49": 0.18, "Si52": 0.04, "O89": -0.23, "H90": 0.12, "O92": -0.28, "H93": 0.1}, "gap_eV": {"r²SCAN+rVV10": 1.42, "HSE06-D3(BJ)": 1.85}, "dipole_e_Å": 0.49, "other_bonds_since_the_reactants": "N86–H91 formed, and O89–H91 parted"}, {"state": "intermediate 1", "is": "a minimum", "energy_eV": -0.57, "lengths_Å": {"Si49–O89": 1.8, "O92–H90": 2.0, "Si52–H93": 3.62, "O89–H90": 0.98, "O92–H93": 0.98, "Si49–Si52": 2.46}, "other_bonds_since_the_reactants": "N86–H91 formed, and O89–H91 parted"}, {"state": "intermediate 2", "is": "a minimum", "energy_eV": -0.4, "lengths_Å": {"Si49–O89": 1.8, "O92–H90": 1.89, "Si52–H93": 2.92, "O89–H90": 0.98, "O92–H93": 0.97, "Si49–Si52": 2.48}, "other_bonds_since_the_reactants": "N86–H91 formed, and O89–H91 parted"}, {"state": "saddle 2", "is": "a saddle", "energy_eV": -0.18, "lengths_Å": {"Si49–O89": 1.72, "O92–H90": 2.03, "Si52–H93": 2.45, "O89–H90": 0.97, "O92–H93": 0.98, "Si49–Si52": 3.14}, "angles_deg": {"H90–O89–Si49": 111, "Si52–Si49–O89": 77, "O89–H90–O92": 144, "H93–O92–H90": 79, "O92–H93–Si52": 162, "Si49–Si52–H93": 62}, "bonded_neighbours_Å": {"Si49": "O89 1.72, N73 1.73, Si48 2.36, Si41 2.43", "Si52": "H80 1.52, Si44 2.33, Si43 2.35", "O89": "H90 0.97, Si49 1.72", "H90": "O89 0.97", "O92": "H94 0.96, H93 0.98", "H93": "O92 0.98"}, "hirshfeld_charges_e": {"Si49": 0.23, "Si52": -0.04, "O89": -0.29, "H90": 0.12, "O92": -0.25, "H93": 0.1}, "gap_eV": {"r²SCAN+rVV10": 1.38, "HSE06-D3(BJ)": 1.77}, "dipole_e_Å": 0.81, "other_bonds_since_the_reactants": "N86–H91 formed, and O89–H91 parted"}, {"state": "intermediate 3", "is": "a minimum", "energy_eV": -0.36, "lengths_Å": {"Si49–O89": 1.67, "O92–H90": 1.76, "Si52–H93": 2.31, "O89–H90": 0.99, "O92–H93": 1.0, "Si49–Si52": 4.09}, "other_bonds_since_the_reactants": "N86–H91 formed, and O89–H91 parted"}, {"state": "intermediate 4", "is": "a minimum", "energy_eV": -0.43, "lengths_Å": {"Si49–O89": 1.64, "O92–H90": 1.77, "Si52–H93": 2.34, "O89–H90": 0.98, "O92–H93": 1.0, "Si49–Si52": 4.2}, "other_bonds_since_the_reactants": "N86–H91 formed, and O89–H91 parted"}, {"state": "saddle 3", "is": "a saddle", "energy_eV": 0.0, "lengths_Å": {"Si49–O89": 1.64, "O92–H90": 1.27, "Si52–H93": 1.73, "O89–H90": 1.15, "O92–H93": 1.33, "Si49–Si52": 4.06}, "angles_deg": {"H90–O89–Si49": 117, "Si52–Si49–O89": 56, "O89–H90–O92": 168, "H93–O92–H90": 86, "O92–H93–Si52": 167, "Si49–Si52–H93": 60}, "imaginary_wavenumber_per_cm": 1224, "bonded_neighbours_Å": {"Si49": "O89 1.64, N73 1.71, Si48 2.36, Si41 2.41", "Si52": "H80 1.51, H93 1.73, Si44 2.35, Si43 2.37", "O89": "H90 1.15, Si49 1.64", "H90": "O89 1.15", "O92": "H94 0.96", "H93": "Si52 1.73"}, "hirshfeld_charges_e": {"Si49": 0.27, "Si52": 0.02, "O89": -0.31, "H90": 0.08, "O92": -0.28, "H93": 0.0}, "gap_eV": {"r²SCAN+rVV10": 1.53, "HSE06-D3(BJ)": 1.98}, "dipole_e_Å": 0.68, "other_bonds_since_the_reactants": "N86–H91 formed, and O89–H91 parted"}, {"state": "the path's end", "is": "a minimum", "energy_eV": -1.54, "lengths_Å": {"Si49–O89": 1.68, "O92–H90": 0.98, "Si52–H93": 1.49, "O89–H90": 1.81, "O92–H93": 3.08, "Si49–Si52": 4.21}, "bonded_neighbours_Å": {"Si49": "O89 1.68, N73 1.71, Si48 2.34, Si41 2.35", "Si52": "H93 1.49, H80 1.50, Si44 2.35, Si43 2.35", "O89": "H91 0.97, Si49 1.68", "H90": "O92 0.98", "O92": "H94 0.96, H90 0.98", "H93": "Si52 1.49"}, "hirshfeld_charges_e": {"Si49": 0.27, "Si52": 0.11, "O89": -0.25, "H90": 0.1, "O92": -0.28, "H93": -0.08}, "gap_eV": {"r²SCAN+rVV10": 1.57, "HSE06-D3(BJ)": 2.02}, "dipole_e_Å": 0.28}, {"state": "the surface after the step", "is": "a minimum", "lengths_Å": {"Si49–O89": 1.66, "Si52–H93": 1.48, "Si49–Si52": 4.18}, "bonded_neighbours_Å": {"Si49": "O89 1.66, N73 1.73, Si48 2.35, Si41 2.36", "Si52": "H93 1.48, H80 1.50, Si44 2.35, Si43 2.35", "O89": "H91 0.97, Si49 1.66", "H93": "Si52 1.48"}, "hirshfeld_charges_e": {"Si49": 0.27, "Si52": 0.12, "O89": -0.28, "H93": -0.08}, "gap_eV": {"r²SCAN+rVV10": 1.57, "HSE06-D3(BJ)": 2.02}, "band_edges_from_the_vacuum_eV": {"r²SCAN+rVV10": {"highest_filled": -4.46, "lowest_empty": -2.89}, "HSE06-D3(BJ)": {"highest_filled": -4.77, "lowest_empty": -2.75}}, "dipole_e_Å": 0.49}, {"state": "the leaving gas", "is": "a molecule of H₂O", "lengths_Å": {"O92–H90": 0.96}, "stiff_vibrations_per_cm": [1629, 3778, 3882], "bonded_neighbours_Å": {"H90": "O92 0.96", "O92": "H90 0.96, H94 0.96"}, "hirshfeld_charges_e": {"H90": 0.15, "O92": -0.31}, "homo_lumo_gap_eV": {"r²SCAN+rVV10": 7.2, "HSE06-D3(BJ)": 7.96}}]}, "structures": {"about": "Positions in Å of the reacting groups and the atoms that hold them, with the vacuum along +z. The minima and saddles are r²SCAN+rVV10's. The slab is periodic in its plane, so two bonded atoms may be printed a cell apart.", "the path's start": "Si41 4.18 6.74 13.77; Si43 4.01 1.42 13.73; Si44 6.73 4.15 13.72; Si48 1.44 4.01 13.75; Si49 3.24 4.94 14.99; Si52 4.94 3.22 14.94; N73 2.94 5.38 16.65; H80 5.33 2.85 16.34; N86 0.00 2.55 16.59; O89 2.44 2.82 17.87; H90 2.47 2.56 18.79; H91 1.53 2.64 17.54; O92 5.37 5.68 18.06; H93 4.53 5.54 17.57; H94 5.89 4.88 17.91", "saddle 1": "Si41 4.10 6.60 13.76; Si43 4.03 1.46 13.74; Si44 6.73 4.15 13.71; Si48 1.45 4.03 13.74; Si49 3.10 4.85 15.27; Si52 4.95 3.26 14.97; N73 2.90 6.09 16.53; H80 5.44 2.78 16.32; N86 0.22 2.67 16.52; O89 2.50 3.61 16.62; H90 3.03 3.70 17.44; H91 1.37 3.17 16.74; O92 4.29 4.62 18.50; H93 4.05 5.33 17.87; H94 5.15 4.30 18.21", "saddle 2": "Si41 4.13 6.62 13.82; Si43 4.08 1.50 13.76; Si44 6.75 4.09 13.73; Si48 1.42 4.06 13.67; Si49 2.70 5.27 15.25; Si52 5.05 3.20 15.06; N73 2.00 6.67 15.98; H80 5.75 2.46 16.19; N86 0.12 2.73 16.48; O89 2.44 4.25 16.62; H90 3.05 4.48 17.35; H91 0.97 3.24 16.81; O92 4.89 5.22 17.79; H93 5.06 4.79 16.91; H94 5.53 4.79 18.37", "saddle 3": "Si41 4.14 6.65 13.82; Si43 4.11 1.47 13.76; Si44 6.76 4.08 13.71; Si48 1.39 4.10 13.61; Si49 2.59 5.40 15.17; Si52 5.59 2.66 15.17; N73 1.84 6.72 15.97; H80 6.64 1.59 15.33; N86 0.45 2.83 16.52; O89 2.81 4.28 16.34; H90 3.73 4.40 17.00; H91 1.37 3.35 16.66; O92 4.90 4.49 17.50; H93 5.25 3.58 16.60; H94 4.93 4.05 18.36", "the path's end": "Si41 4.16 6.76 13.77; Si43 4.04 1.39 13.72; Si44 6.78 4.13 13.73; Si48 1.37 4.03 13.67; Si49 2.68 5.43 15.02; Si52 5.69 2.48 15.00; N73 1.65 6.51 15.86; H80 6.74 1.42 15.08; N86 0.37 2.75 16.61; O89 3.53 4.41 16.05; H90 4.75 5.07 17.22; H91 2.95 3.77 16.49; O92 5.37 5.51 17.83; H93 5.38 2.77 16.42; H94 6.22 5.10 17.65"}, "run_times": ["search for the step's paths with the learned potential PET-MAD and D3(BJ), 2 runs (94 atoms): 9,766 to 19,681 s each on 16 vCPUs (AMD EPYC).", "starts for a second search with the learned potential PET-MAD and D3(BJ), 2 runs (94 atoms): 266 to 362 s each on 8 vCPUs (AMD EPYC).", "searches for saddles and their ends with a learned potential, and not DFT, 2 runs (94 atoms): 218 to 249 s each on one shared H100.", "search for the lowest product with the learned potential PET-MAD and D3(BJ), 2 runs (91 to 94 atoms): 239 to 323 s each on 16 vCPUs (AMD EPYC, Intel Xeon).", "first guesses at the step's saddles with the learned potential PET-MAD and D3(BJ) (91 atoms): 231 s on 16 vCPUs (Intel Xeon).", "relaxations with a learned potential, and not DFT (91 atoms): 37 s on one shared H100.", "checks of the proposed structures with the learned potential PET-MAD and D3(BJ) (91 atoms): 19 s on 8 vCPUs (AMD EPYC).", "search for adsorbed complexes with the learned potential PET-MAD and D3(BJ), 4 runs (94 atoms): 562 to 682 s each on 16 vCPUs (AMD EPYC).", "single points of a molecule or a capped cluster in HSE06-D3(BJ), ωB97M-V, r²SCAN+rVV10, in a triple-zeta basis, in PySCF (3 atoms): 12 s on 8 vCPUs (AMD EPYC)."]}